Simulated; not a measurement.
{"material": "amorphous Si₇₄Te₂₆ oxide", "nominal_atomic_percent": {"O": 66.67, "Si": 24.67, "Te": 8.67}, "how_its_cells_were_made": "The learned potential PET-MAD-S 1.6 cooled 6 melts of about 102 atoms (starting temperature 4000 to 4400 K) at 89 to 96 K/ps, with its pressure corrected to DFT's, to 45% of their starting temperature, and then to 300 K in a few ps. VASP, in r²SCAN+rVV10 without spin, then relaxed each glass's atoms and volume at 0 K. Springs kept the hot anions from pairing. So fast a quench leaves more disorder than a real glass has, and the composition may really crystallise or unmix.", "cell": "Number 2 of 6. One cell's values scatter about the glass's.", "atoms_in_the_cell": {"O": 68, "Si": 25, "Te": 9}, "structure": {"method": "A learned potential's quench, last relaxed in r²SCAN+rVV10 by our DFT code.", "cubic_cell_side_angstrom": 11.475, "positions_angstrom": {"O": [[4.4, 10.68, 1.73], [0.02, 3.41, 2.92], [5.0, 9.24, 6.55], [6.74, 9.26, 1.96], [6.68, 4.01, 0.96], [4.78, 4.98, 10.56], [5.66, 1.55, 1.37], [9.11, 3.32, 10.05], [5.91, 0.18, 6.26], [3.39, 0.51, 6.4], [11.15, 0.17, 1.34], [1.12, 8.13, 9.46], [8.39, 6.48, 2.08], [0.66, 1.33, 6.56], [1.22, 1.51, 11.15], [11.31, 10.79, 3.76], [11.31, 7.18, 2.62], [5.69, 11.23, 9.07], [4.59, 5.58, 1.6], [6.97, 10.62, 4.23], [0.42, 9.09, 7.32], [6.97, 6.26, 4.28], [7.39, 2.07, 5.32], [7.57, 1.28, 10.03], [0.64, 3.88, 7.35], [2.53, 4.37, 2.76], [0.55, 8.38, 0.53], [3.34, 2.9, 10.54], [6.46, 4.42, 6.17], [9.24, 5.68, 11.2], [5.71, 3.63, 3.61], [8.04, 10.21, 9.99], [4.64, 8.65, 3.79], [2.38, 6.94, 1.99], [2.39, 4.92, 9.07], [8.41, 8.43, 3.85], [9.87, 7.61, 7.42], [1.75, 9.95, 5.29], [0.75, 5.47, 4.4], [8.61, 8.21, 0.09], [1.67, 9.2, 2.76], [6.67, 6.44, 0.14], [9.83, 1.38, 3.39], [8.0, 0.1, 7.73], [7.43, 6.75, 6.81], [2.31, 1.45, 8.69], [1.69, 3.17, 4.99], [3.59, 0.35, 10.79], [7.83, 7.76, 9.1], [10.26, 8.67, 9.57], [8.98, 10.59, 2.47], [2.4, 5.05, 0.21], [10.17, 0.97, 10.52], [0.47, 6.46, 7.9], [2.55, 7.7, 6.27], [2.83, 9.25, 11.13], [11.27, 4.74, 9.73], [8.82, 3.75, 3.17], [8.58, 2.06, 0.86], [9.65, 6.23, 4.41], [0.6, 10.58, 10.52], [0.18, 7.88, 5.05], [8.94, 5.42, 8.57], [10.54, 3.05, 5.3], [3.27, 10.07, 8.56], [2.44, 0.16, 3.46], [4.92, 6.52, 6.01], [4.86, 1.03, 3.97]], "Si": [[1.42, 10.46, 3.74], [8.35, 6.82, 3.64], [8.56, 6.87, 7.94], [1.19, 8.6, 6.02], [1.09, 7.93, 1.95], [9.65, 4.81, 9.9], [6.47, 5.99, 5.79], [3.21, 4.5, 10.4], [0.01, 0.42, 11.26], [8.72, 8.76, 10.04], [11.18, 6.65, 4.14], [2.59, 1.52, 10.29], [7.28, 11.41, 9.2], [10.31, 0.01, 2.7], [7.78, 9.72, 3.13], [1.26, 9.09, 10.73], [11.27, 7.96, 8.39], [0.5, 2.89, 6.09], [1.26, 4.09, 3.72], [0.82, 5.03, 8.5], [10.11, 2.96, 3.69], [8.85, 1.91, 10.75], [5.68, 5.2, 0.45], [8.25, 6.69, 0.5], [2.97, 5.48, 1.66]], "Te": [[4.16, 7.76, 7.23], [4.86, 8.82, 2.01], [7.25, 2.63, 2.18], [5.62, 2.93, 5.3], [4.31, 10.18, 10.11], [1.85, 0.09, 7.46], [7.79, 0.23, 5.81], [4.03, 1.02, 2.21], [4.51, 10.84, 5.23]]}}, "density": {"method": "The volume that VASP's r²SCAN+rVV10 gave after the learned potential's quench.", "known_error": "It was 4% from the measured density (root mean square) in 45 oxide glasses and dense films.", "g_per_cm3": 3.23}, "thermal_conductivity": {"method": "Calculated by the harmonic theory of Allen and Feldman, in r²SCAN+rVV10 without spin, by our plane-wave PAW DFT code. That relaxed the cell's atoms again at its volume, to 0.003 eV/Å, and found its force constants by perturbation theory, at 500 eV and Γ. They were interpolated to 4×4×4 wavevectors, with the long-ranged forces of the Born charges. A mode's diffusivity sums its couplings to the others by the heat flux, and we gave that sum's delta function a Gaussian's standard deviation of 1.3 meV, which is four spacings of the lower half of the modes. The modes have Bose–Einstein statistics, and the structure is frozen at every temperature. Anharmonicity, the long free paths of sound waves, any electrons' heat and a film's interfaces are left out.", "known_error": "It usually reads low, and it failed its check on films. For about 55 bulk oxide glasses at room temperature, it gave a median 0.8 of the measured value, and 0.65 to 1.1 for eight in ten. About a quarter of those were measured as diffusivities, which we multiplied by our own heat capacities. For 19 oxide and nitride films the median was 0.8 too, but that range was 0.5 to 1.6, and it predicted the changes between one laboratory's films no better than assuming none. In–Zn and In–Ga–Zn oxides read 0.45 to 0.75, and no oxide of Hf or Zr could be checked. Other temperatures are nearly unchecked, and the cold values can be much lower still, as Si₃N₄'s was at 100 K.", "at_300_k_w_per_m_k": 0.775, "along_x_y_and_z_at_300_k_w_per_m_k": [0.75, 0.82, 0.754], "by_temperature_w_per_m_k": {"100 K": 0.422, "150 K": 0.562, "200 K": 0.656, "250 K": 0.724, "300 K": 0.775, "400 K": 0.844, "500 K": 0.886, "600 K": 0.914}}, "dielectric_response": {"method": "Perturbation theory in r²SCAN+rVV10 by our DFT code, on a shifted 2×2×2 mesh, with the ions' part from the harmonic modes at Γ. One soft mode can dominate that part in a cell.", "known_error": "These weren't themselves checked against measurements. In 356 oxide cells both constants were a median 2% above those of a method in VASP, whose static constant erred by about 25% against measured oxides. That one was 1.6 to 1.8 times too high for five of nine films with much La or Zr, and only 0.4 to 0.6 of the four highest measured constants, those of Nb₂O₅, SrTa₂O₆, LaLuO₃ and a bismuth borate.", "electronic_dielectric_constant": 2.73, "static_dielectric_constant": 7.02, "mean_born_charges_e": {"O": -1.76, "Si": 3.45, "Te": 3.75}}, "run_times": ["r²SCAN+rVV10 relaxation, perturbation theory with a field and Allen–Feldman sums in our DFT code (102 atoms): 562 s on 16 vCPUs (AMD EPYC)."]}